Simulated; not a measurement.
{"formula": "C8H11Cl2O2PPd", "space_group": "P-1", "property": "electric field gradients and quadrupole couplings", "method": {"name": "r²SCAN+rVV10", "program": "dft", "known_error": "In our tests on 74 crystals, 83 quadrupole couplings of various elements lay typically 10% from the measured ones, and within 25% four times in five, though small ones can be far off."}, "notes": ["The gradients are for atoms at rest. Vzz is the tensor's principal value of largest size. A coupling is the size of eQVzz/h, for the isotope's tabulated quadrupole moment Q (Stone, IAEA, INDC(NDS)-0833, 2021). A site's number counts its element's sites in the structure's order.", "Our tests had no ²H. Where water or a CH₃, NH₃ or NH₄ group turns, a measured coupling is an average, and can be far smaller.", "The remaining notes are on the crystal's structure and ground state.", "In a crystal of molecules, the gap in r²SCAN+rVV10 was typically 35 to 45% narrower than by G₀W₀ in our tests."], "caution": "Some of these results are doubtful; see the notes after them.", "values": {"sites": {"Pd": {"Vzz_1e21_V_per_m2": null}, "H1": {"Vzz_1e21_V_per_m2": 2.72, "asymmetry": 0.08, "isotope": "2H", "quadrupole_coupling_size_MHz": 0.188, "highest_NQR_line_MHz": 0.145}, "H2": {"Vzz_1e21_V_per_m2": 2.66, "asymmetry": 0.09, "isotope": "2H", "quadrupole_coupling_size_MHz": 0.184, "highest_NQR_line_MHz": 0.142}, "H3": {"Vzz_1e21_V_per_m2": 2.78, "asymmetry": 0.09, "isotope": "2H", "quadrupole_coupling_size_MHz": 0.192, "highest_NQR_line_MHz": 0.148}, "H4": {"Vzz_1e21_V_per_m2": 2.7, "asymmetry": 0.09, "isotope": "2H", "quadrupole_coupling_size_MHz": 0.187, "highest_NQR_line_MHz": 0.144}, "H5": {"Vzz_1e21_V_per_m2": 2.86, "asymmetry": 0.08, "isotope": "2H", "quadrupole_coupling_size_MHz": 0.197, "highest_NQR_line_MHz": 0.152}, "H6": {"Vzz_1e21_V_per_m2": 2.66, "asymmetry": 0.09, "isotope": "2H", "quadrupole_coupling_size_MHz": 0.184, "highest_NQR_line_MHz": 0.142}, "H7": {"Vzz_1e21_V_per_m2": 2.84, "asymmetry": 0.05, "isotope": "2H", "quadrupole_coupling_size_MHz": 0.196, "highest_NQR_line_MHz": 0.15}, "H8": {"Vzz_1e21_V_per_m2": 2.77, "asymmetry": 0.09, "isotope": "2H", "quadrupole_coupling_size_MHz": 0.191, "highest_NQR_line_MHz": 0.148}, "H9": {"Vzz_1e21_V_per_m2": 2.89, "asymmetry": 0.05, "isotope": "2H", "quadrupole_coupling_size_MHz": 0.2, "highest_NQR_line_MHz": 0.152}, "H10": {"Vzz_1e21_V_per_m2": 2.82, "asymmetry": 0.06, "isotope": "2H", "quadrupole_coupling_size_MHz": 0.195, "highest_NQR_line_MHz": 0.149}, "H11": {"Vzz_1e21_V_per_m2": 2.82, "asymmetry": 0.06, "isotope": "2H", "quadrupole_coupling_size_MHz": 0.195, "highest_NQR_line_MHz": 0.149}, "C1": {"Vzz_1e21_V_per_m2": 5.43, "asymmetry": 0.03}, "C2": {"Vzz_1e21_V_per_m2": 5.32, "asymmetry": 0.05}, "C3": {"Vzz_1e21_V_per_m2": 1.88, "asymmetry": 0.75}, "C4": {"Vzz_1e21_V_per_m2": 3.02, "asymmetry": 0.15}, "C5": {"Vzz_1e21_V_per_m2": 3.08, "asymmetry": 0.19}, "C6": {"Vzz_1e21_V_per_m2": 3.53, "asymmetry": 0.04}, "C7": {"Vzz_1e21_V_per_m2": 3.22, "asymmetry": 0.07}, "C8": {"Vzz_1e21_V_per_m2": 3.22, "asymmetry": 0.06}, "P": {"Vzz_1e21_V_per_m2": -8.37, "asymmetry": 0.8}, "O1": {"Vzz_1e21_V_per_m2": 15.2, "asymmetry": 0.7, "isotope": "17O", "quadrupole_coupling_size_MHz": 9.42, "highest_NQR_line_MHz": 2.62}, "O2": {"Vzz_1e21_V_per_m2": 15.8, "asymmetry": 0.53, "isotope": "17O", "quadrupole_coupling_size_MHz": 9.78, "highest_NQR_line_MHz": 2.8}, "Cl1": {"Vzz_1e21_V_per_m2": -12.9, "asymmetry": 0.91, "Vzz_axis": "at 89° to its shortest bond (to Pd)", "isotope": "35Cl", "quadrupole_coupling_size_MHz": 25.5, "highest_NQR_line_MHz": 14.4}, "Cl2": {"Vzz_1e21_V_per_m2": 21.5, "asymmetry": 0.11, "Vzz_axis": "towards a neighbouring Pd", "isotope": "35Cl", "quadrupole_coupling_size_MHz": 42.4, "highest_NQR_line_MHz": 21.2}}}, "structure": {"cell": {"a": 6.848, "b": 8.88, "c": 9.804, "alpha": 87.4, "beta": 91.5, "gamma": 69.54}, "sites": [["Pd", "2i", 0.1008, 0.3758, 0.1471], ["H", "2i", 0.0622, 0.576, 0.5606], ["H", "2i", 0.0881, 0.1055, 0.8009], ["H", "2i", 0.0924, 0.6979, 0.4185], ["H", "2i", 0.1682, 0.0114, 0.6441], ["H", "2i", 0.227, 0.9971, 0.0279], ["H", "2i", 0.2634, 0.6617, 0.5665], ["H", "2i", 0.2712, 0.4164, 0.8044], ["H", "2i", 0.3498, 0.9685, 0.7865], ["H", "2i", 0.3705, 0.9378, 0.4612], ["H", "2i", 0.3432, 0.3161, 0.5716], ["H", "2i", 0.4866, 0.26, 1.0047], ["C", "2i", 0.1048, 0.6794, 0.5292], ["C", "2i", 0.187, 0.9965, 0.7553], ["C", "2i", 0.2802, 0.9828, 0.2464], ["C", "2i", 0.3227, 0.928, 0.1151], ["C", "2i", 0.402, 0.8952, 0.3595], ["C", "2i", 0.3959, 0.3031, 0.7903], ["C", "2i", 0.4359, 0.248, 0.6599], ["C", "2i", 0.4842, 0.7847, 0.0968], ["P", "2i", 0.0663, 0.1672, 0.2573], ["O", "2i", 0.0419, 0.177, 0.4177], ["O", "2i", 0.1337, 0.8603, 0.8054], ["Cl", "2i", 0.1377, 0.6117, 0.0305], ["Cl", "2i", 0.3518, 0.3665, 0.31]], "relaxed_in": "r²SCAN+rVV10", "starting_structure": "a measured one from the Crystallography Open Database"}, "ground_state": {"method": "r²SCAN+rVV10", "program": "dft", "energy_above_hull_meV_per_atom": 154, "magnetic_order": "none"}, "notes_on_the_results": {"notes": ["In 10²¹ V/m², Vzz comes out as −9.37 (asymmetry 0.57) at Pd. That isn't given as a value, since it's what is left of large parts that cancel, on which our codes have disagreed.", "By Löwdin's projections, Cl1's p orbital along the axis of Vzz holds 1.96 electrons, and the two across it 1.74 each on average; Cl2's p orbital along the axis of Vzz holds 1.60 electrons, and the two across it 1.96 each on average. These counts move charge from anions to cations, so they compare only between sites with like neighbours, and to about 0.03 electron. In our tests such counts followed large changes of a gradient, but not always those of about 10%.", "Where the asymmetry is near 1, Vzz's sign and axis say little."]}, "run_times": {"this_property": ["r²SCAN+rVV10 single point with electric field gradients (50 atoms, 80 k-points): 28 s on 16 vCPUs (AMD EPYC).", "r²SCAN+rVV10 single point (50 atoms, 80 k-points): 38 s on 16 vCPUs (AMD EPYC).", "Together these used 18 vCPU-minutes."]}}